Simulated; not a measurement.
{"formula": "Y2CrPt4Ge3", "space_group": "P-4m2", "property": "relaxed structure and formation energy", "method": {"name": "r²SCAN", "program": "our DFT code", "known_error": "On magnetic metals in our tests, it missed measured formation enthalpies by 0.08 eV per atom and volumes by 2% on average. Its competing phases and elements may have used any of our builds. Put on one zero, their energies agreed within 0.13 meV per atom in nine of ten, but about one magnetic run in fifty ended in another state."}, "notes": ["A learned potential took the relaxation's first steps, and DFT finished it. No distortion of lower symmetry was looked for, except any that an order of spins or orbitals brings, so the crystal may be unstable against one.", "The values with spin–orbit coupling rest on a further run, with no atom moved and the spins started along c. All the others leave it out. In our tests on six compounds, our DFT code and VASP differed by 0.01 eV per atom on average in the coupling's effect on the formation energy.", "The hull is built from a list of measured and predicted phases of these elements, in the same method. Most of those were relaxed by a learned potential and then loosely by DFT, which in a few left the potential's cell as it was.", "In our tests the cohesive energies of 22 transition metals missed by 0.4 eV per atom on average, and a compound carries its elements' errors in proportion.", "The states at the Fermi level are averaged over about 0.1 eV.", "A label such as Pt1 counts that element's sites, in the structure's order.", "Our list of phases has no other structure of this formula, so none was compared.", "r²SCAN puts the magnetic metals Cr, Fe and Co too low in energy beside many of their compounds, so one that has been made can seem unstable, most of all where that element is among its competing phases. In our tests, the formation energies of CoSb, Co₂P, Zr₂Co, HfCo₂, FeGe, FeSi and Cr₃Si lay about 0.1 to 0.2 eV per atom above measured ones, but those of Pt's alloys with Cr or Fe (CrPt₃, FePt, FePt₃ and Fe₃Pt) lay about as far below.", "r²SCAN can give a metal moments that are too large, or that the real one lacks, and can choose the wrong order."], "values": {"formation_energy_eV_per_atom": -0.885, "energy_above_hull_meV_per_atom": 57, "cohesive_energy_eV_per_atom": 5.49, "band_gap_eV": 0.0, "states_at_fermi_level_per_eV_per_atom": 0.61, "unenhanced_sommerfeld_coefficient_mJ_per_K2_per_mol_of_atoms": 1.43, "density_g_per_cm3": 11.12, "volume_Å3_per_atom": 18.35, "magnetic_order": "antiferromagnetic", "kind_of_order_is_decided_in_this_method": true, "net_moment_μB_per_formula_unit": 0.0, "formation_energy_with_spin_orbit_eV_per_atom": -0.869, "band_gap_with_spin_orbit_eV": 0.0, "states_at_fermi_level_with_spin_orbit_per_eV_per_atom": 0.61, "dimensions_of_bonding": 3, "is_polar": false, "nearest_neighbours_Å": {"Pt–Ge": 2.39, "Cr–Pt": 2.54, "Y–Ge": 3.18}, "neighbours": {"Y": "6 Ge (4 at 3.18 and 2 at 3.38 Å), 8 Pt (4 at 3.20 and 4 at 3.33 Å) and 2 Cr at 3.38 Å [1 more Ge at 4.00 Å]", "Cr": "4 Pt at 2.54 Å, 4 Ge at 2.96 Å and 4 Y at 3.38 Å [distorted cuboctahedron]", "Pt1 and Pt2": "4 Ge at 2.53 Å, 4 Pt at 2.96 Å and 4 Y at 3.33 Å", "Pt3": "3 Ge (1 at 2.39 and 2 at 2.54 Å), 2 Cr at 2.54 Å and 4 Y at 3.20 Å", "Ge1": "4 Pt at 2.54 Å, 4 Cr at 2.96 Å and 4 Y at 3.38 Å [distorted cuboctahedron]", "Ge2": "5 Pt (1 at 2.39 and 4 at 2.53 Å) and 4 Y at 3.18 Å"}, "lowest_mixture_of_other_formulas": [{"formula": "YPt2Ge2", "space_group": "P2_1/c", "share_of_atoms": 0.5, "formation_energy_eV_per_atom": -0.951, "structure_is_by_analogy": true}, {"formula": "YPtGe", "space_group": "Pmmn", "share_of_atoms": 0.3, "formation_energy_eV_per_atom": -1.237, "structure_is_by_analogy": true}, {"formula": "CrPt", "space_group": "P4/mmm", "share_of_atoms": 0.2, "formation_energy_eV_per_atom": -0.477, "structure_is_from": "the Materials Project"}], "energy_above_that_mixture_meV_per_atom": 57}, "structure": {"cell": {"a": 4.181, "c": 10.494}, "sites": [["Y", "2g", 0, 0.5, 0.2536], ["Cr", "1a", 0, 0, 0], ["Pt", "1c", 0.5, 0.5, 0.5], ["Pt", "1d", 0, 0, 0.5], ["Pt", "2g", 0, 0.5, 0.8629], ["Ge", "1b", 0.5, 0.5, 0], ["Ge", "2g", 0, 0.5, 0.635]], "relaxed_in": "r²SCAN", "before_relaxation": {"source": "a calculated one from the Alexandria database", "space_group": "P-4m2", "cell": {"a": 4.125, "c": 10.94}, "sites": [["Y", "2g", 0, 0.5, 0.2564], ["Cr", "1a", 0, 0, 0], ["Pt", "1c", 0.5, 0.5, 0.5], ["Pt", "1d", 0, 0, 0.5], ["Pt", "2g", 0, 0.5, 0.8585], ["Ge", "1b", 0.5, 0.5, 0], ["Ge", "2g", 0, 0.5, 0.6368]]}}, "notes_on_the_results": {"notes": ["The formation energy is relative to hcp Y (ferromagnetic in r²SCAN, unlike the real metal; the moments lower that metal by about 40 meV per Y atom), antiferromagnetic bcc Cr, fcc Pt and diamond Ge."]}, "run_times": {"relaxation_and_ground_state": ["The learned potential PET-OMat, first guess at the structure, which DFT may not use (10 atoms): 12 s on 4 vCPUs (AMD EPYC).", "Our DFT code, r²SCAN single point, 4 runs (10 atoms, spin-polarised): from 20 s to 62 s (both of those: 256 k-points, light settings) on 4 vCPUs, summing to 2.8 min.", "Our DFT code, r²SCAN single point, 12 runs (spin-polarised): from 13 s (20 atoms, 128 k-points, light settings) to 41 s (40 atoms, 81 k-points, light settings) on 16 vCPUs, summing to 4.4 min.", "Our DFT code, r²SCAN relaxation, 3 runs (spin-polarised): from 19 s (10 atoms, 200 k-points, 5 steps) to 37 s (20 atoms, 100 k-points, 6 steps) on 16 vCPUs (AMD EPYC), summing to 90 s.", "Our DFT code, r²SCAN single point with band energies (20 atoms, 243 k-points, bands at 65 k-points, spin-polarised): 73 s on 16 vCPUs (AMD EPYC).", "Our DFT code, r²SCAN single point with density of states (20 atoms, 75 k-points, 600-point k-mesh for the density of states, spin-polarised): 52 s on 16 vCPUs (Intel Xeon).", "Our DFT code, r²SCAN+SOC single point with density of states (20 atoms, 75 k-points, 600-point k-mesh for the density of states): 82 s on 16 vCPUs (AMD EPYC).", "Together these used 2.7 vCPU-hours."]}}